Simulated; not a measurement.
{"material": "amorphous SiO₂/largely crystalline HfO₂ with an oxide layer of 75% Lu and 25% Zr", "family": "dipole layers between amorphous silica and largely crystalline hafnia", "design": {"dopant": "Lu", "codopant": "Zr", "share": 25}, "added_cations_1e14_per_cm2": {"Lu": 5.44, "Zr": 1.81}, "method": "Learned potentials made this structure. NEP89 quenched the two films, and PET-MAD relaxed them, and then, with every mass set to 25 u, melted the middle of the stack at 5000 K, held it at 3200 K for 4.5 ps, cooled it to 1400 K in 9 ps and then to 100 K, and relaxed it. r²SCAN at 500 eV (PAW, Γ point, dipole correction) then relaxed it for up to 12 steps, towards 0.12 eV/Å. Atoms tagged 0 stayed where the potentials put them, and those tagged 2 moved as one body. The undoped stacks' and crystalline oxides' values were calculated beforehand in the DFT code, with the same PAW files. A threshold shift is the vacuum step of a blank, which is the same stack with a layer of HfO₂, less this stack's.", "check_against_measurements": "This method missed its check: for six elements, differences between mean shifts were 0.32 V off, where 0.25 was allowed and predicting no change gives 0.44. That supports a large change's direction, and not its size. The other quantities are unchecked. No measured shift was compared for Lu. No measured shift was compared for Zr.", "limits": "There is no silicon channel, gate metal or fixed charge, and the layer was put at the interface by hand. The potentials have no explicit long-range electrostatics. PET-MAD's energies favour large dipoles more than r²SCAN's do, so it probably exaggerates differences between layers. The slab's free faces can set its gap. The melt's height is fixed by an assumed volume for each oxide, which the added thickness mostly repeats.", "note": "This is one small glass. Its step scatters from glass to glass by 0.6 to 1.2 V, depending on the layer, so only the mean of many is a prediction. A state's shares are as the DFT code divides it among the atoms, and another division would give other shares.", "zero_of_the_shifts": "The blank only adds HfO₂ to HfO₂, which should shift nothing, yet its vacuum step lies 0.26 ± 0.05 V from that of the stack with no layer, for an unknown cause. So the zero of these shifts is unsure by about that much, and those from the blank were mostly more negative than the measured ones. This layer's mean shift is negative from the blank and positive from the stack with no layer, so the calculation doesn't show which way it moves a threshold.", "threshold_shift_of_all_cells_V": {"mean": -0.255, "standard_error": 0.071, "cells": 127, "mean_from_the_stack_with_no_layer": 0.009}, "r2SCAN": {"vacuum_step_hafnia_less_silica_eV": -1.51, "slab_gap_eV": 4.083, "highest_filled_state_shares": {"O": 0.9, "Si": 0.02, "Hf": 0.0, "Zr": 0.0, "Lu": 0.07}, "lowest_empty_state_shares": {"O": 0.38, "Si": 0.0, "Hf": 0.28, "Zr": 0.31, "Lu": 0.03}, "threshold_shift_V": 0.121, "largest_force_left_eV_per_angstrom": 0.098, "dopants": {"Lu": {"effective_coordination_number": 4.9, "oxygen_bond_angstrom": 2.178, "share_of_its_oxygens_on_Si": 0.5, "share_of_its_oxygens_on_Hf": 0.55}, "Zr": {"effective_coordination_number": 6.12, "oxygen_bond_angstrom": 2.102, "share_of_its_oxygens_on_Si": 0.0, "share_of_its_oxygens_on_Hf": 1.0}}, "Si_O_Si_bridges": 42, "oxygens_on_one_Si": 12, "O_O_bonds": 0}, "structure_from_the_learned_potentials": {"cell_angstrom": [10.5, 10.5, 29.0], "elements": "O O O Si O O Si Si O O O O O O Si O O Si Si O O O Si O O Si Si Si Si O O O Si Si O O O O O O O O O Si O Si O O O O O O Si Si Si O Si O Si O Si O O Si O Si Si O O O O O O O Hf O O O Hf O O O Hf O O O O Hf Hf Hf O Hf Hf Hf O Hf Hf O Hf O Hf Hf O O O Hf Hf O O O O O Hf O O O Hf O O O Hf Hf O Hf O Hf Hf O O O O O O O O O Hf O O O O O O O O O O Zr O O Lu O Lu O Lu O O Lu Lu O O Lu O O Zr", "tags": "001010111011001110000110000011110101011110001100110011000111111100001100212122211211121222112121112111212212211112122212222121111112221122221212111111111111111111111", "positions_angstrom": [[1.993, 1.491, 8.752], [4.124, 2.274, 7.356], [9.174, 1.057, 12.311], [9.264, 4.665, 5.831], [6.646, 0.482, 12.16], [5.684, 2.677, 5.324], [4.519, 9.7, 9.373], [5.13, 4.424, 9.702], [2.76, 5.711, 17.742], [8.797, 4.752, 7.386], [5.563, 8.333, 14.646], [1.105, 5.817, 9.669], [2.145, 7.383, 7.816], [10.11, 0.345, 8.508], [7.489, 4.94, 10.938], [4.396, 9.602, 12.568], [3.805, 3.496, 9.484], [0.971, 0.713, 7.745], [4.201, 2.12, 5.75], [4.209, 0.537, 5.388], [8.827, 8.846, 5.841], [2.29, 7.391, 11.439], [8.603, 0.106, 9.071], [0.707, 1.694, 6.462], [6.186, 9.282, 5.82], [2.077, 8.446, 6.583], [9.853, 7.606, 6.151], [4.667, 9.713, 6.208], [5.023, 0.5, 11.915], [5.197, 7.183, 12.208], [8.324, 5.117, 12.303], [6.296, 4.45, 8.564], [0.854, 7.152, 8.78], [9.55, 5.734, 13.129], [7.365, 2.613, 7.455], [4.575, 5.946, 9.917], [4.688, 10.034, 7.797], [2.98, 9.418, 9.819], [0.621, 8.393, 9.794], [8.472, 9.71, 10.449], [1.252, 9.638, 12.038], [10.065, 7.369, 7.777], [2.804, 2.816, 5.177], [7.881, 3.848, 8.373], [4.24, 1.755, 12.453], [5.736, 3.811, 15.794], [1.689, 9.894, 7.188], [1.978, 3.761, 7.454], [0.385, 5.968, 12.208], [8.458, 4.154, 9.868], [3.549, 8.567, 5.908], [7.71, 10.076, 7.844], [1.824, 8.856, 10.758], [1.693, 5.837, 11.195], [2.926, 2.761, 8.323], [8.186, 3.61, 5.158], [1.425, 3.113, 6.068], [5.416, 8.419, 9.794], [4.588, 8.177, 13.349], [2.632, 4.715, 11.73], [5.555, 7.048, 10.621], [6.055, 4.117, 11.067], [4.945, 0.456, 10.27], [8.036, 0.58, 11.331], [9.304, 6.249, 5.414], [7.235, 2.443, 5.833], [7.643, 9.903, 6.234], [7.726, 0.898, 5.542], [8.004, 1.43, 9.869], [9.526, 7.212, 13.858], [0.268, 4.088, 5.498], [0.856, 7.983, 5.599], [8.316, 4.864, 23.789], [8.902, 2.414, 17.774], [1.771, 3.112, 23.413], [9.622, 1.714, 15.188], [8.313, 1.365, 23.785], [0.3, 10.113, 22.028], [9.686, 8.362, 22.315], [5.385, 6.563, 18.834], [5.288, 5.358, 15.925], [0.298, 3.114, 22.026], [5.136, 9.471, 16.229], [1.414, 9.699, 18.34], [9.548, 4.832, 20.103], [3.023, 10.12, 21.83], [3.614, 3.001, 18.233], [1.772, 10.113, 23.416], [1.772, 6.611, 23.409], [7.023, 6.612, 23.417], [3.473, 8.143, 16.663], [8.523, 3.108, 19.66], [4.438, 8.364, 22.312], [3.182, 10.215, 19.62], [3.066, 8.365, 23.782], [7.994, 10.244, 19.774], [0.519, 5.26, 18.787], [1.926, 4.922, 20.148], [7.019, 3.112, 23.414], [9.762, 4.81, 14.423], [5.461, 3.038, 19.229], [7.906, 1.858, 16.118], [0.623, 1.364, 23.842], [6.992, 4.408, 19.419], [3.066, 4.862, 23.78], [9.686, 1.363, 22.314], [3.452, 6.158, 15.947], [5.875, 8.366, 23.842], [5.548, 3.112, 22.024], [4.374, 4.57, 20.2], [9.52, 1.34, 20.188], [4.247, 1.484, 20.214], [7.168, 6.733, 19.507], [3.025, 6.614, 21.826], [1.146, 7.138, 19.211], [5.551, 6.614, 22.027], [4.433, 1.362, 22.314], [0.625, 4.865, 23.839], [9.405, 8.628, 20.233], [8.274, 10.113, 21.831], [7.021, 10.113, 23.414], [9.684, 4.863, 22.314], [8.316, 8.363, 23.787], [1.989, 9.532, 16.322], [0.625, 8.36, 23.84], [3.422, 6.399, 19.537], [10.286, 8.35, 18.471], [4.525, 3.045, 15.026], [2.33, 4.847, 15.004], [3.814, 8.378, 20.117], [8.662, 6.947, 18.054], [8.273, 6.613, 21.831], [0.3, 6.612, 22.02], [5.874, 4.863, 23.839], [4.148, 0.009, 17.878], [0.399, 7.917, 16.508], [4.437, 4.862, 22.31], [5.872, 1.362, 23.84], [3.019, 3.108, 21.827], [3.065, 1.364, 23.79], [6.953, 1.633, 19.622], [8.27, 3.116, 21.83], [1.676, 1.116, 19.85], [5.552, 10.114, 22.021], [0.947, 9.628, 14.663], [7.074, 6.463, 10.509], [7.201, 3.494, 15.195], [0.274, 1.16, 18.342], [6.63, 0.298, 16.187], [3.674, 10.421, 15.358], [0.57, 3.51, 15.424], [6.826, 8.702, 19.53], [1.143, 7.949, 13.412], [1.506, 2.446, 13.809], [3.702, 1.765, 16.536], [9.239, 10.192, 18.111], [10.447, 5.002, 16.903], [3.254, 3.387, 13.233], [0.291, 0.799, 13.505], [3.207, 7.509, 14.029], [1.585, 1.199, 16.686], [9.408, 6.502, 15.966], [0.753, 3.151, 18.642], [5.898, 2.91, 17.205], [2.474, 3.021, 19.857]]}, "structure_after_r2SCAN": {"cell_angstrom": [10.5, 10.5, 29.0], "elements": "O O O Si O O Si Si O O O O O O Si O O Si Si O O O Si O O Si Si Si Si O O O Si Si O O O O O O O O O Si O Si O O O O O O Si Si Si O Si O Si O Si O O Si O Si Si O O O O O O O Hf O O O Hf O O O Hf O O O O Hf Hf Hf O Hf Hf Hf O Hf Hf O Hf O Hf Hf O O O Hf Hf O O O O O Hf O O O Hf O O O Hf Hf O Hf O Hf Hf O O O O O O O O O Hf O O O O O O O O O O Zr O O Lu O Lu O Lu O O Lu Lu O O Lu O O Zr", "tags": "001010111011001110000110000011110101011110001100110011000111111100001100212122211211121222112121112111212212211112122212222121111112221122221212111111111111111111111", "positions_angstrom": [[1.993, 1.491, 8.752], [4.124, 2.274, 7.356], [9.344, 1.034, 12.278], [9.264, 4.665, 5.831], [6.778, 0.521, 12.188], [5.684, 2.677, 5.324], [4.605, 9.703, 9.37], [5.162, 4.427, 9.724], [3.213, 5.822, 17.743], [8.797, 4.752, 7.386], [5.791, 8.383, 14.585], [1.135, 5.825, 9.673], [2.145, 7.383, 7.816], [10.11, 0.345, 8.508], [7.571, 4.949, 10.968], [4.531, 9.646, 12.555], [3.83, 3.506, 9.475], [0.971, 0.713, 7.745], [4.201, 2.12, 5.75], [4.209, 0.537, 5.388], [8.827, 8.846, 5.841], [2.372, 7.412, 11.421], [8.611, 0.097, 9.072], [0.707, 1.694, 6.462], [6.186, 9.282, 5.82], [2.077, 8.446, 6.583], [9.853, 7.606, 6.151], [4.667, 9.713, 6.208], [5.168, 0.53, 11.896], [5.326, 7.212, 12.188], [8.449, 5.144, 12.325], [6.313, 4.445, 8.576], [0.854, 7.152, 8.78], [9.697, 5.747, 13.155], [7.365, 2.613, 7.455], [4.648, 5.964, 9.924], [4.688, 10.034, 7.797], [3.065, 9.433, 9.815], [0.672, 8.409, 9.785], [8.512, 9.7, 10.447], [1.356, 9.664, 12.002], [10.065, 7.369, 7.777], [2.804, 2.816, 5.177], [7.881, 3.848, 8.373], [4.389, 1.797, 12.406], [6.122, 3.887, 15.746], [1.689, 9.894, 7.188], [1.978, 3.761, 7.454], [0.506, 5.983, 12.213], [8.482, 4.135, 9.869], [3.549, 8.567, 5.908], [7.71, 10.076, 7.844], [1.898, 8.862, 10.722], [1.782, 5.857, 11.177], [2.926, 2.761, 8.323], [8.186, 3.61, 5.158], [1.425, 3.113, 6.068], [5.509, 8.417, 9.757], [4.77, 8.234, 13.324], [2.755, 4.755, 11.696], [5.656, 7.058, 10.598], [6.108, 4.156, 11.1], [5.078, 0.45, 10.257], [8.158, 0.585, 11.34], [9.304, 6.249, 5.414], [7.235, 2.443, 5.833], [7.643, 9.903, 6.234], [7.726, 0.898, 5.542], [8.063, 1.432, 9.882], [9.695, 7.232, 13.888], [0.268, 4.088, 5.498], [0.856, 7.983, 5.599], [8.777, 4.975, 23.789], [9.35, 2.505, 17.737], [2.233, 3.222, 23.413], [9.95, 1.754, 15.137], [8.775, 1.475, 23.785], [0.761, 10.223, 22.028], [10.148, 8.472, 22.315], [5.862, 6.656, 18.882], [5.642, 5.429, 15.899], [0.759, 3.224, 22.026], [5.497, 9.556, 16.18], [1.851, 9.814, 18.284], [9.977, 4.973, 20.105], [3.484, 10.23, 21.83], [4.026, 3.101, 18.242], [2.234, 10.223, 23.416], [2.234, 6.721, 23.409], [7.484, 6.722, 23.417], [3.836, 8.254, 16.627], [9.002, 3.214, 19.638], [4.9, 8.475, 22.312], [3.636, 10.326, 19.586], [3.528, 8.475, 23.782], [8.445, 10.348, 19.782], [0.978, 5.374, 18.799], [2.383, 5.042, 20.151], [7.48, 3.222, 23.414], [10.04, 4.835, 14.438], [5.906, 3.135, 19.21], [8.278, 1.925, 16.116], [1.085, 1.474, 23.842], [7.45, 4.482, 19.402], [3.528, 4.972, 23.78], [10.147, 1.473, 22.314], [3.808, 6.242, 15.919], [6.336, 8.476, 23.842], [6.01, 3.222, 22.024], [4.826, 4.658, 20.195], [9.97, 1.44, 20.194], [4.706, 1.586, 20.21], [7.646, 6.805, 19.55], [3.486, 6.724, 21.826], [1.607, 7.261, 19.187], [6.012, 6.724, 22.027], [4.895, 1.472, 22.314], [1.087, 4.976, 23.839], [9.901, 8.744, 20.23], [8.735, 10.223, 21.831], [7.483, 10.223, 23.414], [10.146, 4.973, 22.314], [8.778, 8.473, 23.787], [2.358, 9.652, 16.244], [1.087, 8.47, 23.84], [3.883, 6.51, 19.532], [10.733, 8.459, 18.452], [4.922, 3.107, 14.973], [2.706, 4.869, 15.033], [4.254, 8.493, 20.105], [9.109, 7.038, 18.067], [8.734, 6.723, 21.831], [0.762, 6.722, 22.02], [6.335, 4.973, 23.839], [4.595, 0.127, 17.854], [0.793, 8.003, 16.453], [4.899, 4.973, 22.31], [6.334, 1.472, 23.84], [3.481, 3.218, 21.827], [3.526, 1.474, 23.79], [7.421, 1.738, 19.6], [8.732, 3.226, 21.83], [2.131, 1.206, 19.844], [6.014, 10.224, 22.021], [1.293, 9.76, 14.607], [7.172, 6.462, 10.5], [7.591, 3.565, 15.16], [0.71, 1.263, 18.354], [7.049, 0.334, 16.177], [4.054, 10.552, 15.346], [0.895, 3.529, 15.423], [7.315, 8.77, 19.619], [1.311, 8.009, 13.422], [1.774, 2.549, 13.741], [4.081, 1.887, 16.526], [9.676, 10.293, 18.118], [10.915, 5.086, 16.91], [3.535, 3.495, 13.206], [0.561, 0.885, 13.397], [3.394, 7.586, 14.029], [1.956, 1.356, 16.66], [9.79, 6.543, 16.01], [1.134, 3.256, 18.738], [6.298, 2.994, 17.17], [2.913, 3.128, 19.875]]}, "run_times": ["melt and quench of 2 cells with the learned potential PET-MAD, 64 runs (165 atoms): 2,137 to 4,841 s each on 4 vCPUs (AMD EPYC, Intel Xeon).", "r²SCAN relaxation, 127 runs (165 atoms): 140 to 736 s each on 16 vCPUs (AMD EPYC, Intel Xeon).", "HSE06 single point, 4 runs (165 atoms): 404 to 910 s each on 16 vCPUs (AMD EPYC, Intel Xeon)."]}